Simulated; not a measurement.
{"series": "Guests making the same hops into vacancies of amorphous TaC, in which only the guest changes", "guest": "Ir", "host": "amorphous TaC", "what": "One Ir atom on a site of Ta, hopping into a vacancy of that site's element beside it. A real glass needn't diffuse by vacancies, which can close up, above all when it's warm.", "method": "Plane-wave PAW DFT in our DFT code, in neutral cells at the host's own lattice, with a Gaussian smearing of 0.1 eV and no vibrational terms. r²SCAN relaxed the atoms to about 0.025 eV/Å, and ran climbing-image elastic bands to 0.06, at the one k-point (¼, ¼, ¼) and without the program's default test that a top has only one unstable direction. Its energies are single points with a search for lower electronic states, on a shifted 2×2×2 mesh, with a smooth cutoff centred on 570 eV, and are extrapolated to no smearing. PBEsol and RPBE have the same structures, scaled to the host's volume in that functional, with no relaxation or search of their own, so a very low barrier can come out negative. They start from r²SCAN's state, or for a foreign guest from V to Ni afresh, with a moment on it.", "search": "The learned potential PET-MAD-S 1.6 tried 24 random vacancies, each with up to three of its nearest like atoms. 20 stayed open at both ends of a hop with a barrier, and each took its easiest such hop. r²SCAN ran 12 of them for the host's own atom, and these are among those that it confirmed. So they aren't a fair sample of all its sites, and probably favour that atom over a guest. A guest starts from that atom's band. The potential also relaxed three bowed paths for it, and r²SCAN ran the lowest that went another way, if that was about as low. Other neighbours' hops, and the vacancy's way back round the guest, weren't tried.", "definitions": "The substitution energy is that of exchanging a host atom for the guest, with both elements as reservoirs. It and the binding count from any lower state to which the host relaxed once its atom was put back (host_settled_by_eV). A vacancy's formation energy is against its own element too. The binding is positive where the guest makes the vacancy cheaper to form. The barrier is the path's top over its start. The activation over the host's own atom is the guest's barrier, less that atom's on the same hop and less the binding. An element's reference is its crystal, relaxed in each functional: face-centred cubic Ir; body-centred cubic Ta. A rate is (kT/h) exp(−barrier/kT), with that prefactor assumed, for a guest that is already at the start. It ignores the hop back, and so is no rate of diffusion. Neighbours lie within 0.45 Å of the sum of the two covalent radii. Charges and volumes are Bader's, and are null where the program warned of unstable basins at or beside the guest, and for Be, whose charges proved erratic. Moments are Hirshfeld's, and in a host that is otherwise no magnet a small one on the cell alone may be an artefact. atoms_near lists those within 3.6 Å of the guest, by their x, y and z from it in Å. band is at the one k-point, and gives each image's distance of the guest from its start in Å, and its energy in eV. Of the other bands, an unfinished one was usually stopped as too high, so its top is no saddle, and one to no well ends under 0.05 eV below its top. band's_warnings are the program's own codes. estimated_change_at_a_relaxed_volume_eV comes from the pressures and the bulk modulus, and isn't included in any value.", "lab_check": "This sort of host hasn't been checked. In metallic glasses, changes between guests in the main method's mean activation over the host's own atom missed those in measured activation energies of diffusion by 105% of their size.", "known_errors": "Sites differ, and one guest's barriers in one host scatter by a median 60% of their mean. A missed path leaves a barrier too high. Twice as many bowed paths from another seed moved 48 barriers by a mean of 0.000 eV (0.0% of their mean size). Going from the one k-point to the mesh moved 1309 barriers of voids and vacancies by a mean of 0.05 eV (5% of their mean size), and a 3×3×3 mesh then moved 16 voids' barriers by a mean of 0.02 eV (1% of their mean size). VASP's r²SCAN, on the same structures, differed from 23 barriers by a mean of 0.005 eV (0.5% of their mean size). The test of a top's order left 13 voids' barriers unchanged, 12 of them in metallic glasses. Three more, in trial cells of nitrides, gave no comparison, as the repeat found a lower start. No larger cell was tried.", "the_host": {"cells": "3 periodic cells with no surface, chosen from four or five for a low energy and no strong Bragg peak, though so small a cell can be partly ordered or demixed. Learned potentials quenched them from the melt (NEP89, under 1 GPa, at about 800 K/ps; PET-MAD-S 1.6 at about 400 K/ps). The learned PET-MAD-S 1.6 annealed each briefly and kept whichever of 440 or more local disturbances, swaps of unlike atoms among them, lowered it, and r²SCAN relaxed it to about zero stress. Such a glass can still settle further, and a deposited film can be more porous, less pure or crystalline.", "atoms_in_a_cell": {"C": 56, "Ta": 56}, "in_r²SCAN_without_spin": {"density_g_cm3": 13.17, "one_cell's_rough_bulk_modulus_GPa": 240, "states_at_the_Fermi_level_per_eV_and_atom": 0.29, "mean_Bader_charges_e": {"C": -1.66, "Ta": 1.66}}}, "over_the_hops": {"on_Ta_sites": {"substitution_energy_eV": {"count": 4, "mean": {"r²SCAN": 1.97, "PBEsol": 2.03, "RPBE": 1.83}, "r²SCAN's_range": [1.4, 2.79], "r²SCAN's_standard_error": 0.3, "methods'_agreement_beyond_0.05_eV": {"on_each_member's_sign": {"agree": 4, "disagree": 0}, "on_each_pair's_order": {"agree": 5, "disagree": 0, "too_close_to_tell": 1}}}, "binding_to_the_vacancy_eV": {"count": 2, "mean": {"r²SCAN": -0.32, "PBEsol": -0.2, "RPBE": -0.24}, "r²SCAN's_range": [-0.34, -0.29], "r²SCAN's_standard_error": 0.03, "methods'_agreement_beyond_0.05_eV": {"on_each_member's_sign": {"agree": 2, "disagree": 0}, "on_each_pair's_order": {"agree": 0, "disagree": 0, "too_close_to_tell": 1}}}, "barrier_eV": {"count": 4, "mean": {"r²SCAN": 0.66, "PBEsol": 0.72, "RPBE": 0.65}, "r²SCAN's_range": [0.4, 1.0], "r²SCAN's_standard_error": 0.12, "methods'_agreement_beyond_0.05_eV": {"on_each_member's_sign": {"agree": 4, "disagree": 0}, "on_each_pair's_order": {"agree": 5, "disagree": 0, "too_close_to_tell": 1}}}, "activation_over_the_host's_own_atom_eV": {"count": 2, "mean": {"r²SCAN": -0.61, "PBEsol": -0.8, "RPBE": -0.66}, "r²SCAN's_range": [-1.02, -0.19], "r²SCAN's_standard_error": 0.41, "methods'_agreement_beyond_0.05_eV": {"on_each_member's_sign": {"agree": 2, "disagree": 0}, "on_each_pair's_order": {"agree": 1, "disagree": 0}}}}}, "hops": [{"hop": 1, "cell": 1, "between_sites_of": "Ta", "no_binding": "The guest's places with and without the vacancy are 1.5 Å apart, so the difference between two sites might count as binding.", "doubts": ["At the start, the guest lies over 1 Å from its place in the hop of the host's own atom."], "barrier_eV": {"r²SCAN": 0.62, "PBEsol": 0.63, "RPBE": 0.56}, "end_over_start_eV": {"r²SCAN": 0.35, "PBEsol": 0.29, "RPBE": 0.31}, "substitution_energy_eV": {"r²SCAN": 1.71, "PBEsol": 1.74, "RPBE": 1.59}, "barrier_of_the_host's_own_atom_eV": {"r²SCAN": 0.95, "PBEsol": 1.05, "RPBE": 0.99}, "log10_of_the_hop's_rate_per_s": {"100 °C": {"r²SCAN": 4.6, "PBEsol": 4.4, "RPBE": 5.3, "spread": 0.9}, "400 °C": {"r²SCAN": 8.5, "PBEsol": 8.5, "RPBE": 9.0, "spread": 0.5}}, "in_r²SCAN": {"with_no_vacancy": {"distance_from_the_site_Å": 0.2, "neighbours": {"C": {"count": 4, "shortest_Å": 2.08, "mean_Å": 2.23}, "Ta": {"count": 10, "shortest_Å": 2.82, "mean_Å": 3.1}}, "charge_e": -0.27, "volume_Å³": 18.8, "moment_μB": 0.0}, "at_the_start": {"neighbours": {"C": {"count": 4, "shortest_Å": 2.03, "mean_Å": 2.08}, "Ta": {"count": 5, "shortest_Å": 2.82, "mean_Å": 3.01}}, "charge_e": 0.23, "volume_Å³": 18.3, "moment_μB": 0.0, "atoms_near": "C -0.83 -1.71 -0.73; C -1.57 0.89 -0.99; C -0.46 -0.44 1.97; C 1.55 1.44 -0.39; Ta -0.16 2.48 -1.34; Ta -0.96 -0.30 -2.76; Ta 2.06 0.37 -2.22; Ta 0.96 2.59 1.31; C -2.69 0.19 -1.43; Ta 0.65 -2.67 -1.65; C -1.23 2.61 1.84; C -1.03 3.22 0.57"}, "at_the_top": {"neighbours": {"C": {"count": 4, "shortest_Å": 1.91, "mean_Å": 2.12}, "Ta": {"count": 6, "shortest_Å": 2.91, "mean_Å": 3.24}}, "charge_e": 0.35, "volume_Å³": 18.9, "moment_μB": 0.0, "atoms_near": "C 0.72 0.01 1.77; C 0.23 -1.44 -1.24; C -0.79 1.33 -1.41; C -1.81 0.43 -1.78; C -2.55 0.38 1.04; Ta -1.35 -0.58 2.52; Ta 0.04 0.02 -3.00; Ta -0.56 -3.10 -0.12; Ta 0.88 2.76 -1.59; C -0.15 2.92 1.59; C 2.69 1.91 -0.73; C 0.04 3.50 0.30; C -1.87 -2.51 1.61; Ta 0.58 1.58 3.12; Ta -3.16 -1.60 0.33"}, "moving_most_across_the_top": "the guest", "at_the_end": {"neighbours": {"C": {"count": 5, "shortest_Å": 1.94, "mean_Å": 2.12}, "Ta": {"count": 6, "shortest_Å": 2.73, "mean_Å": 3.16}}, "charge_e": 0.47, "volume_Å³": 16.6, "moment_μB": 0.0}, "jump_Å": 1.65, "neighbours_left_behind": 5, "other_atoms_that_moved_over_1_Å": [], "band": [[0.0, 0.0], [0.1, 0.1], [0.5, 0.34], [0.8, 0.52], [1.2, 0.56], [1.5, 0.43], [1.6, 0.37]], "other_bands'_tops_eV": ["0.56"], "moved_with_spin": false, "rise_in_the_cell's_pressure_from_start_to_top_GPa": 0.49, "estimated_change_at_a_relaxed_volume_eV": {"barrier": 0.0}}}, {"hop": 2, "cell": 2, "between_sites_of": "Ta", "doubts": ["Some of these results are doubtful; see the notes after them."], "barrier_eV": {"r²SCAN": 1.0, "PBEsol": 1.07, "RPBE": 0.94}, "end_over_start_eV": {"r²SCAN": -0.52, "PBEsol": -0.19, "RPBE": -0.4}, "substitution_energy_eV": {"r²SCAN": 1.97, "PBEsol": 2.0, "RPBE": 1.86}, "binding_to_the_vacancy_eV": {"r²SCAN": -0.29, "PBEsol": -0.23, "RPBE": -0.25}, "activation_over_the_host's_own_atom_eV": {"r²SCAN": -0.19, "PBEsol": -0.18, "RPBE": -0.23}, "barrier_of_the_host's_own_atom_eV": {"r²SCAN": 1.48, "PBEsol": 1.48, "RPBE": 1.42}, "vacancy's_formation_energy_with_no_guest_eV": {"r²SCAN": 2.58, "PBEsol": 2.63, "RPBE": 2.32}, "log10_of_the_hop's_rate_per_s": {"100 °C": {"r²SCAN": -0.6, "PBEsol": -1.6, "RPBE": 0.2, "spread": 1.8}, "400 °C": {"r²SCAN": 5.7, "PBEsol": 5.1, "RPBE": 6.1, "spread": 1.0}}, "in_r²SCAN": {"with_no_vacancy": {"distance_from_the_site_Å": 0.3, "neighbours": {"C": {"count": 4, "shortest_Å": 2.1, "mean_Å": 2.19}, "Ta": {"count": 9, "shortest_Å": 2.75, "mean_Å": 3.05}}, "charge_e": -0.11, "volume_Å³": 16.7, "moment_μB": 0.0}, "at_the_start": {"neighbours": {"C": {"count": 5, "shortest_Å": 2.13, "mean_Å": 2.26}, "Ta": {"count": 9, "shortest_Å": 2.78, "mean_Å": 3.1}}, "charge_e": 0.08, "volume_Å³": 16.8, "moment_μB": 0.0, "atoms_near": "C -0.02 -0.58 2.05; C 1.63 1.15 0.87; C 0.60 0.64 -2.11; C -1.33 1.91 0.05; C -1.12 -2.01 -0.51; Ta 2.25 -0.84 1.39; Ta 0.14 2.48 1.53; Ta -1.39 -2.10 1.54; Ta -0.62 -1.50 -2.50; Ta 1.88 2.08 -1.09; Ta 0.92 -2.86 -0.26; C 0.19 1.97 -2.57; Ta 2.44 -0.62 -2.11; Ta -2.87 1.46 -1.30; Ta -3.19 -1.27 -0.69; C -2.34 -0.17 -2.65; C -3.10 -0.94 1.42; C 2.94 -2.03 -0.31"}, "at_the_top": {"neighbours": {"C": {"count": 4, "shortest_Å": 2.04, "mean_Å": 2.19}, "Ta": {"count": 7, "shortest_Å": 2.66, "mean_Å": 3.01}}, "charge_e": 0.04, "volume_Å³": 17.5, "moment_μB": 0.0, "atoms_near": "C -0.37 1.99 -0.23; C 0.85 -0.59 1.80; C -0.16 -2.04 -0.81; C -2.02 -0.92 1.08; Ta -0.39 -2.32 1.24; Ta -2.29 -1.31 -1.01; Ta -1.91 1.49 -1.61; Ta 1.16 2.46 1.20; Ta 2.84 -0.70 1.04; Ta 0.36 -1.42 -2.75; C 1.67 0.65 -2.58; C 2.80 1.30 0.60; C -1.32 -0.11 -2.96; Ta 1.89 -2.91 -0.60; C -0.46 2.04 2.84"}, "moving_most_across_the_top": "the guest", "at_the_end": {"neighbours": {"C": {"count": 5, "shortest_Å": 1.97, "mean_Å": 2.15}, "Ta": {"count": 6, "shortest_Å": 2.78, "mean_Å": 2.92}}, "charge_e": 0.19, "volume_Å³": 15.9, "moment_μB": 0.0}, "jump_Å": 2.77, "neighbours_left_behind": 10, "other_atoms_that_moved_over_1_Å": [], "band": [[0.0, 0.0], [0.4, 0.28], [1.0], [1.5, 0.5], [2.0, -0.55], [2.2, -0.85], [2.5, -0.63], [2.7, -0.07], [2.8, -0.55]], "band's_warnings": ["neb_end_point"], "moved_with_spin": false, "rise_in_the_cell's_pressure_from_start_to_top_GPa": 0.48, "estimated_change_at_a_relaxed_volume_eV": {"barrier": 0.04}}, "notes_on_the_results": {"doubts": ["Between its ends the band dips 0.3 eV below both, so the barrier isn't that of leaving the lowest state on the way."]}}, {"hop": 3, "cell": 2, "between_sites_of": "Ta", "no_binding": "The guest's places with and without the vacancy are 1.6 Å apart, so the difference between two sites might count as binding.", "doubts": ["At the start, the guest lies over 1 Å from its place in the hop of the host's own atom."], "barrier_eV": {"r²SCAN": 0.62, "PBEsol": 0.83, "RPBE": 0.69}, "end_over_start_eV": {"r²SCAN": -1.05, "PBEsol": -0.86, "RPBE": -0.9}, "substitution_energy_eV": {"r²SCAN": 2.79, "PBEsol": 2.61, "RPBE": 2.54}, "barrier_of_the_host's_own_atom_eV": {"r²SCAN": 1.49, "PBEsol": 1.47, "RPBE": 1.4}, "vacancy's_formation_energy_with_no_guest_eV": {"PBEsol": 3.8, "RPBE": 3.34}, "log10_of_the_hop's_rate_per_s": {"100 °C": {"r²SCAN": 4.5, "PBEsol": 1.6, "RPBE": 3.5, "spread": 2.9}, "400 °C": {"r²SCAN": 8.5, "PBEsol": 6.9, "RPBE": 8.0, "spread": 1.6}}, "in_r²SCAN": {"with_no_vacancy": {"distance_from_the_site_Å": 0.1, "neighbours": {"C": {"count": 5, "shortest_Å": 2.14, "mean_Å": 2.22}, "Ta": {"count": 9, "shortest_Å": 2.79, "mean_Å": 3.11}}, "charge_e": 0.14, "volume_Å³": 16.5, "moment_μB": 0.0}, "at_the_start": {"neighbours": {"C": {"count": 3, "shortest_Å": 2.02, "mean_Å": 2.1}, "Ta": {"count": 6, "shortest_Å": 2.76, "mean_Å": 2.94}}, "charge_e": 0.08, "volume_Å³": 19.2, "moment_μB": 0.0, "atoms_near": "C 0.84 -1.16 1.43; C -1.23 1.64 -0.50; C -1.39 -1.62 -0.34; Ta -2.65 0.07 -0.76; C 2.16 1.84 0.08; Ta 0.25 -2.82 0.36; C 0.78 -0.24 -2.80; Ta -0.61 -1.75 -2.29; Ta 0.35 2.95 -0.13; Ta 2.11 1.10 -1.86; Ta -0.76 1.24 -2.74; C 1.11 -2.69 -1.56"}, "at_the_top": {"neighbours": {"C": {"count": 2, "shortest_Å": 1.89, "mean_Å": 1.93}, "Ta": {"count": 5, "shortest_Å": 2.88, "mean_Å": 3.09}}, "charge_e": 0.15, "volume_Å³": 21.1, "moment_μB": 0.0, "atoms_near": "C -0.27 -1.27 1.38; C 1.17 1.44 -0.68; C -2.06 1.29 -1.12; Ta -0.58 2.70 -0.83; Ta -0.56 -2.88 -0.14; Ta 1.25 0.87 -2.74; C 0.32 1.42 2.86; Ta 1.81 -2.39 1.23; C -2.34 -2.07 -0.94; Ta -1.49 0.05 2.91; C 2.91 -0.60 1.49; C -0.13 -0.57 -3.32; C 1.72 2.52 -1.45"}, "moving_most_across_the_top": "the guest", "at_the_end": {"neighbours": {"C": {"count": 5, "shortest_Å": 1.81, "mean_Å": 2.14}, "Ta": {"count": 7, "shortest_Å": 2.89, "mean_Å": 3.2}}, "charge_e": 0.31, "volume_Å³": 18.0, "moment_μB": 0.0}, "jump_Å": 2.58, "neighbours_left_behind": 7, "other_atoms_that_moved_over_1_Å": [], "band": [[0.0, 0.0], [0.1, 0.09], [0.3, 0.41], [0.7, 0.54], [1.0, 0.7], [1.5, 0.28], [1.9, -0.36], [2.3, -0.62], [2.6, -0.91], [2.7, -0.83], [2.6, -1.06]], "other_bands'_tops_eV": ["1.26"], "moved_with_spin": false, "rise_in_the_cell's_pressure_from_start_to_top_GPa": 0.11, "estimated_change_at_a_relaxed_volume_eV": {"barrier": 0.0}}}, {"hop": 4, "cell": 3, "between_sites_of": "Ta", "doubts": ["Some of these results are doubtful; see the notes after them."], "barrier_eV": {"r²SCAN": 0.4, "PBEsol": 0.35, "RPBE": 0.39}, "end_over_start_eV": {"r²SCAN": -0.09, "PBEsol": -0.08, "RPBE": -0.05}, "substitution_energy_eV": {"r²SCAN": 1.4, "PBEsol": 1.78, "RPBE": 1.35}, "binding_to_the_vacancy_eV": {"r²SCAN": -0.34, "PBEsol": -0.18, "RPBE": -0.24}, "activation_over_the_host's_own_atom_eV": {"r²SCAN": -1.02, "PBEsol": -1.42, "RPBE": -1.09}, "barrier_of_the_host's_own_atom_eV": {"r²SCAN": 1.77, "PBEsol": 1.96, "RPBE": 1.72}, "vacancy's_formation_energy_with_no_guest_eV": {"r²SCAN": 3.44, "PBEsol": 4.07, "RPBE": 3.24}, "log10_of_the_hop's_rate_per_s": {"100 °C": {"r²SCAN": 7.5, "PBEsol": 8.1, "RPBE": 7.6, "spread": 0.6}, "400 °C": {"r²SCAN": 10.1, "PBEsol": 10.5, "RPBE": 10.2, "spread": 0.4}}, "in_r²SCAN": {"with_no_vacancy": {"distance_from_the_site_Å": 0.7, "neighbours": {"C": {"count": 2, "shortest_Å": 2.06, "mean_Å": 2.11}, "Ta": {"count": 10, "shortest_Å": 2.64, "mean_Å": 3.15}}, "charge_e": -0.59, "volume_Å³": 20.6, "moment_μB": 0.0}, "at_the_start": {"neighbours": {"C": {"count": 2, "shortest_Å": 2.03, "mean_Å": 2.08}, "Ta": {"count": 8, "shortest_Å": 2.63, "mean_Å": 3.13}}, "charge_e": -0.48, "volume_Å³": 21.5, "moment_μB": 0.0}, "at_the_top": {"neighbours": {"C": {"count": 2, "shortest_Å": 2.02, "mean_Å": 2.12}, "Ta": {"count": 8, "shortest_Å": 2.64, "mean_Å": 3.17}}, "charge_e": -0.35, "volume_Å³": 21.4, "moment_μB": 0.0, "atoms_near": "C -1.89 0.39 0.60; C 0.06 -0.93 -2.01; Ta 0.90 -1.82 1.68; C 1.70 1.84 0.97; Ta 1.24 -2.53 -1.21; C 0.86 2.08 -2.12; Ta 1.82 0.23 -2.49; Ta -1.83 -0.66 2.42; Ta 0.98 1.07 2.77; C -0.10 -3.25 0.23; Ta -1.26 0.28 -3.09; Ta 3.44 0.45 0.20; Ta -3.06 1.54 -0.85; C 3.12 -1.20 -1.24"}, "moving_most_across_the_top": "the guest", "at_the_end": {"neighbours": {"C": {"count": 3, "shortest_Å": 2.05, "mean_Å": 2.13}, "Ta": {"count": 6, "shortest_Å": 2.71, "mean_Å": 2.99}}, "charge_e": -0.18, "volume_Å³": 21.5, "moment_μB": 0.0}, "jump_Å": 2.03, "neighbours_left_behind": 7, "other_atoms_that_moved_over_1_Å": [], "band": [[0.0, 0.0], [0.3, 0.17], [0.7, 0.39], [1.1, 0.23], [1.2, 0.26], [1.2, 0.22], [1.6, 0.17], [2.0, 0.0]], "other_bands'_tops_eV": ["0.39"], "moved_with_spin": false, "rise_in_the_cell's_pressure_from_start_to_top_GPa": -0.43, "estimated_change_at_a_relaxed_volume_eV": {"barrier": 0.02}}, "notes_on_the_results": {"doubts": ["At the end, the guest lies over 1 Å from its place in the hop of the host's own atom."]}}], "run_times": ["r²SCAN relaxations and elastic bands in our DFT code, for a hop into a vacancy, 4 runs (111 atoms): 25 to 54 s each on one H200.", "searches for lower electronic states, and single points in r²SCAN, PBEsol and RPBE, in our DFT code, 11 runs (111 to 112 atoms): 1,228 to 4,425 s each on 16 vCPUs (AMD EPYC).", "a search for paths on the learned potential PET-MAD-S 1.6, 4 runs (111 atoms): 377 to 1,067 s each on 4 vCPUs (AMD EPYC, Intel Xeon).", "r²SCAN relaxations and elastic bands in our DFT code, for a hop into a vacancy, 4 runs (111 atoms): 806 to 5,571 s each on 16 vCPUs (AMD EPYC).", "searches for lower electronic states, and single points in r²SCAN, PBEsol and RPBE, in our DFT code, 4 runs (111 atoms): 107 to 117 s each on one H200.", "r²SCAN relaxations in our DFT code, of a guest on the host's site, 4 runs (112 atoms): 231 to 316 s each on 8 vCPUs (AMD EPYC).", "r²SCAN relaxation of an element's crystal in our DFT code, 2 runs (1 atoms): 9 to 21 s each on 8 vCPUs (AMD EPYC).", "PBEsol relaxation of an element's crystal in our DFT code, 2 runs (1 atoms): 7 to 16 s each on 8 vCPUs (AMD EPYC).", "RPBE relaxation of an element's crystal in our DFT code, 2 runs (1 atoms): 7 to 20 s each on 8 vCPUs (AMD EPYC)."]}